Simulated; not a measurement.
{"formula": "K2BePo2", "space_group": "Ibam", "property": "spin–orbit splittings at the band edges", "method": {"name": "r²SCAN with spin–orbit coupling", "program": "dft", "known_error": "In our tests on 11 semiconductors with no atom heavier than tellurium, r²SCAN's split-off energies were typically 5% under the measured ones (in Carrier and Wei, arXiv:cond-mat/0403409), while its gaps are usually too narrow, and its spin splittings have had only one test against measurement (Sakano et al., arXiv:1205.3005)."}, "notes": ["The bands, and so the gap, were made self-consistent with spin–orbit coupling, with no atom moved.", "The crystal has an inversion, which with time reversal keeps every level twofold, so no band's spins are split.", "Coordinates of k are in the reciprocal axes of the conventional cell.", "The remaining notes are on the crystal's structure and ground state.", "Nearly all the compounds of Po from which the hull is built are copies of like elements' compounds, so a missing competing phase is likelier than usual.", "Without spin–orbit coupling, the gap in r²SCAN+rVV10 of a compound of Pb, Bi or Po can be far wider than the real one, as it is in PbTe and Bi₂Te₃.", "With spin–orbit coupling a gap in r²SCAN+rVV10 is usually too narrow, so it needn't be nearer the real one than the gap without."], "caution": "Some of these results are doubtful; see the notes after them.", "structure": {"cell": {"a": 7.272, "b": 14.065, "c": 6.799}, "sites": [["K", "8j", 0.1806, 0.3595, 0], ["Be", "4a", 0, 0, 0.25], ["Po", "8j", 0.1828, 0.1035, 0]], "relaxed_in": "r²SCAN+rVV10", "starting_structure": "a guess, made by putting other elements into another crystal's structure, with its cell estimated from like compounds, by learned potentials and a fit to DFT's volumes"}, "values": {"r²SCAN_gap_without_the_coupling_eV": 2.29, "r²SCAN_gap_with_the_coupling_eV": 1.66, "valence_top_at": "Γ", "conduction_bottom_at": "Γ", "valence_spin_splitting_meV": 0, "valence_spin_splitting_coefficient_α_eV_Å": 0, "conduction_spin_splitting_meV": 0, "conduction_spin_splitting_coefficient_α_eV_Å": 0}, "ground_state": {"method": "r²SCAN+rVV10", "program": "dft", "energy_above_hull_meV_per_atom": 0, "magnetic_order": "none"}, "notes_on_the_results": {"notes": ["Without the coupling, the valence edge at the zone-boundary point k = (0, 1, 0) has three levels within 277 meV. With it, the second pair of levels there lies 261 meV lower than the first, and the third 682 meV lower. The closest fit to one threefold level has a split-off energy of 512 meV. That doesn't count as a value, since without the coupling another level lies 941 meV lower, and the coupling here may be strong enough to mingle the two.", "Without the coupling, the conduction edge isn't a threefold level that lies clear of the other bands, so it gets no split-off energy."]}, "run_times": {"this_property": ["r²SCAN single point, 2 runs (10 atoms): 8 s (32 k-points) and 20 s (135 k-points) on 4 vCPUs.", "r²SCAN single point with band energies, 2 runs (10 atoms, 32 k-points): 15 s (bands at 31 k-points) and 24 s (bands at 61 k-points) on 4 vCPUs (AMD EPYC).", "r²SCAN+SOC single point with band energies (10 atoms, 32 k-points, with a search for the band edges over many further k-points): 72 s on 16 vCPUs (AMD EPYC).", "Together these used 24 vCPU-minutes."]}}